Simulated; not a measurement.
{"formula": "Ni4PdSe8", "space_group": "C2/m", "property": "magnetic ground state among collinear orders", "method": {"name": "r²SCAN", "program": "dft", "known_error": "On metals of V to Ni other than oxides and halides in our tests, it told rightly whether a magnet has a net moment or is an antiferromagnet in 82 of 96, made strong magnets' net moments 14% too large on average, and gave moments to 13 of 22 that have no magnetic order. Its competing phases and elements may have used any of our builds. Put on one zero, their energies agreed within 0.13 meV per atom in nine of ten, but about one magnetic run in fifty ended in another state."}, "structure": {"cell": {"a": 11.122, "b": 7.123, "c": 8.254, "beta": 131.43}, "sites": [["Ni", "4g", 0, 0.2611, 0], ["Ni", "4i", 0.2595, 0, 0.5075], ["Pd", "2c", 0, 0, 0.5], ["Se", "4i", 0.0221, 0, 0.8338], ["Se", "4i", 0.4691, 0, 0.1694], ["Se", "8j", 0.222, 0.2518, 0.6712]], "relaxed_in": "r²SCAN", "starting_structure": "a calculated one from the Alexandria database"}, "values": {"magnetic_order": "none", "kind_of_order_is_decided_in_this_method": true, "net_moment_μB_per_formula_unit": 0.0}, "ground_state": {"method": "r²SCAN", "program": "dft", "energy_above_hull_meV_per_atom": 26}, "notes_on_the_results": {"notes": ["Weak moments appear on a coarse mesh of k-points, but not on the finest."]}}